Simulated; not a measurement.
{"material": "amorphous Zn₀.₉Sc₀.₁O₁.₀₅ on 4H-SiC", "family": "amorphous insulators on GaN and silicon carbide", "design": {"channel": "4H-SiC", "host": "Zn", "guest": "Sc", "share": 0.1, "nitrogen": 0}, "what": "one cell of amorphous Zn₀.₉Sc₀.₁O₁.₀₅", "formula": "Sc6Zn58O67", "method": "Quenched from the melt with the learned potential PET-MAD, which also gave the vibrations, and relaxed with its cell in r²SCAN (our DFT code). The gap with vibrations is from one snapshot, so its difference from the gap at rest is noisy. A gap is at Γ. It passes over one filled level for every 20 anions, and up to as many empty ones that are spread over fewer than ten atoms. The optical permittivity is from r²SCAN in VASP.", "check_against_measurements": {"summary": "Barriers for holes were compared with 18 photoemission values from three groups, mostly of simple oxides on GaN. A change of insulator within one group's values was 0.63 eV off, against 1.03 eV for predicting no change, but among the metal oxides alone it was hardly better than predicting no change. Barriers for electrons failed the same check (1.6 eV off, no better than no change), and oxynitrides, the interface's own dipole and the other properties are unchecked.", "properties": {"barrier for holes": {"bar": "missed, with an error in a change of 0.63 eV, where 0.5 was allowed and predicting no change gives 1.03", "least_change_taken_as_resolved": "0.65 eV"}}, "failed": {"barrier for electrons": "an error in a change of 1.63 eV, against a bar of 0.50 and 1.60 for predicting no change"}}, "known_limit": "Against 12 measured cases on GaN and SiC, ten of this method's conduction edges were within about 0.8 eV, as often high as low. MgO's was about 3 eV too low, and that of an oxide of Al and Ti 1.5 eV too high. So a change in the barrier for electrons between insulators was no better than predicting none.", "caveats": ["By our own rule, a cell is partly crystallised if its cations' strongest Bragg peak is over half a perfect crystal's. Glassy ones have 0.15 to 0.4 of it, and some lie between.", "The hybrid's gaps of these glasses can miss those of real films by about 2 eV either way. Silica's is 9.9 eV against a measured 8.9 (Afanas'ev and Stesmans, 2000), and MgO's barriers on GaN are 2.3 eV for holes and 0.1 for electrons, against a measured 1.2 and 2.8 (Supardan and colleagues, 2019)."], "quench_ps": 15.3, "partly_crystallised": false, "density_g_cm3": 5.392, "optical_permittivity_zz": 4.372, "gap_ev": {"r2scan": 1.47, "hse06": 2.624, "dielectric_dependent_pbe0": 3.146, "dielectric_dependent_pbe0_with_vibrations": 3.063}, "cations": {"Sc": {"anions_around": 5.833, "median_bond_angstrom": 2.149}, "Zn": {"anions_around": 4.017, "median_bond_angstrom": 1.992}}, "largest_force_left_ev_angstrom": 0.056, "structure_from_learned_potential": {"lattice_angstrom": [[11.664, 0.0, 0.0], [0.0, 11.664, 0.0], [0.0, 0.0, 11.664]], "sites_fractional": [["O", 0.0373, 0.6989, 0.9828], ["Zn", 0.0865, 0.8105, 0.5413], ["Zn", 0.1204, 0.579, 0.4573], ["O", 0.5689, 0.3332, 0.6623], ["Zn", 0.1716, 0.3425, 0.1307], ["O", 0.77, 0.6483, 0.387], ["Zn", 0.9772, 0.0205, 0.6917], ["O", 0.0178, 0.5031, 0.3485], ["Zn", 0.6973, 0.1205, 0.583], ["O", 0.1961, 0.7522, 0.6572], ["O", 0.9871, 0.6151, 0.7592], ["Zn", 0.0487, 0.5661, 0.1938], ["O", 0.2237, 0.231, 0.9346], ["O", 0.6563, 0.0213, 0.9499], ["Zn", 0.4023, 0.8941, 0.8891], ["Zn", 0.2495, 0.7283, 0.3205], ["O", 0.9368, 0.2633, 0.3448], ["O", 0.3796, 0.3948, 0.5356], ["O", 0.2561, 0.8312, 0.9193], ["Zn", 0.2705, 0.9092, 0.0885], ["O", 0.5436, 0.1014, 0.637], ["Zn", 0.9362, 0.7642, 0.7379], ["O", 0.1231, 0.4928, 0.6018], ["Zn", 0.7749, 0.8717, 0.6297], ["O", 0.7866, 0.8015, 0.7805], ["O", 0.8364, 0.5499, 0.971], ["Zn", 0.0914, 0.0548, 0.1874], ["Zn", 0.9028, 0.2325, 0.1838], ["Zn", 0.257, 0.3994, 0.646], ["O", 0.565, 0.8227, 0.1109], ["O", 0.597, 0.2811, 0.134], ["Zn", 0.2943, 0.9695, 0.4042], ["Zn", 0.1991, 0.8839, 0.7656], ["Zn", 0.5433, 0.7851, 0.4727], ["Zn", 0.0709, 0.3454, 0.3484], ["Zn", 0.5577, 0.9833, 0.0748], ["O", 0.2869, 0.0209, 0.7215], ["O", 0.7959, 0.0995, 0.166], ["Zn", 0.8969, 0.2045, 0.4933], ["Zn", 0.0496, 0.022, 0.4181], ["O", 0.0222, 0.1156, 0.5603], ["Zn", 0.7218, 0.8653, 0.9168], ["Zn", 0.8175, 0.1565, 0.7777], ["Zn", 0.8166, 0.3653, 0.9027], ["O", 0.1959, 0.249, 0.6842], ["Zn", 0.3358, 0.5594, 0.14], ["O", 0.4445, 0.4925, 0.2555], ["O", 0.5094, 0.9118, 0.7743], ["O", 0.7105, 0.2333, 0.8691], ["Sc", 0.8925, 0.7707, 0.373], ["O", 0.3082, 0.8723, 0.2576], ["O", 0.8545, 0.8562, 0.0266], ["O", 0.768, 0.8717, 0.2954], ["O", 0.8372, 0.4837, 0.5472], ["Zn", 0.7095, 0.175, 0.0345], ["O", 0.4361, 0.6566, 0.6976], ["Sc", 0.0117, 0.5338, 0.9242], ["Zn", 0.4471, 0.3547, 0.1511], ["Zn", 0.1522, 0.6112, 0.726], ["Zn", 0.2017, 0.1029, 0.5857], ["Zn", 0.5663, 0.0752, 0.8151], ["Sc", 0.4687, 0.2389, 0.5408], ["Sc", 0.6997, 0.4313, 0.1013], ["O", 0.9376, 0.6965, 0.2094], ["O", 0.9574, 0.3919, 0.8097], ["Zn", 0.3641, 0.1634, 0.0192], ["Zn", 0.7048, 0.5791, 0.8641], ["O", 0.061, 0.2032, 0.1184], ["Zn", 0.2857, 0.204, 0.3316], ["O", 0.0325, 0.8971, 0.7877], ["O", 0.3137, 0.4084, 0.0682], ["Zn", 0.4297, 0.9742, 0.6345], ["Zn", 0.0123, 0.8639, 0.9519], ["O", 0.538, 0.2557, 0.3911], ["O", 0.3685, 0.2026, 0.1817], ["O", 0.1684, 0.9485, 0.5139], ["Zn", 0.9554, 0.4888, 0.6575], ["Zn", 0.3381, 0.7198, 0.573], ["Sc", 0.5009, 0.4944, 0.6388], ["Zn", 0.4721, 0.8617, 0.247], ["O", 0.8246, 0.3173, 0.0644], ["O", 0.6537, 0.6002, 0.1499], ["O", 0.4038, 0.8669, 0.5091], ["Zn", 0.3458, 0.4656, 0.3895], ["Zn", 0.2076, 0.6856, 0.9914], ["O", 0.1998, 0.6586, 0.1715], ["O", 0.5676, 0.5462, 0.4906], ["Zn", 0.7178, 0.6166, 0.5541], ["O", 0.7475, 0.139, 0.4246], ["Zn", 0.3779, 0.5941, 0.8422], ["O", 0.3374, 0.1339, 0.4814], ["O", 0.1773, 0.0817, 0.3203], ["Zn", 0.5174, 0.1701, 0.2507], ["Zn", 0.8537, 0.4979, 0.3786], ["O", 0.8058, 0.0255, 0.6712], ["O", 0.6192, 0.7185, 0.899], ["Zn", 0.5442, 0.6737, 0.0383], ["O", 0.6685, 0.5399, 0.7067], ["Zn", 0.5779, 0.7559, 0.7419], ["O", 0.387, 0.6385, 1.0], ["O", 0.1049, 0.9228, 0.0859], ["Zn", 0.7287, 0.3906, 0.6432], ["O", 0.0629, 0.4562, 0.0734], ["O", 0.5566, 0.0133, 0.2455], ["Zn", 0.6978, 0.2832, 0.3567], ["Zn", 0.0419, 0.2707, 0.7348], ["Zn", 0.7126, 0.0303, 0.3058], ["O", 0.9851, 0.9389, 0.2873], ["O", 0.8153, 0.2516, 0.6318], ["O", 0.3765, 0.4341, 0.7768], ["O", 0.9816, 0.1421, 0.825], ["O", 0.9174, 0.8106, 0.5492], ["O", 0.1946, 0.5478, 0.8743], ["O", 0.5392, 0.7293, 0.3244], ["Zn", 0.3019, 0.1694, 0.7963], ["Zn", 0.2757, 0.3961, 0.9077], ["O", 0.2247, 0.3599, 0.3103], ["Zn", 0.0665, 0.8046, 0.2044], ["Zn", 0.6805, 0.7562, 0.219], ["O", 0.4532, 0.1927, 0.8715], ["Sc", 0.5985, 0.5603, 0.3246], ["O", 0.2884, 0.6204, 0.4403], ["O", 0.0832, 0.7355, 0.3889], ["O", 0.7252, 0.427, 0.2919], ["Zn", 0.0641, 0.1827, 0.9576], ["Zn", 0.5573, 0.3255, 0.8383], ["O", 0.394, 0.9973, 0.0246], ["Zn", 0.8617, 0.9455, 0.1643], ["O", 0.6504, 0.7734, 0.5888], ["Zn", 0.8717, 0.6896, 0.0553], ["O", 0.63, 0.4392, 0.9397]]}, "structure_after_r2scan": {"lattice_angstrom": [[11.835, -0.125, -0.187], [-0.125, 11.791, 0.043], [-0.187, 0.043, 11.334]], "sites_fractional": [["O", 0.0341, 0.6955, 0.9815], ["Zn", 0.0855, 0.823, 0.5395], ["Zn", 0.123, 0.5836, 0.453], ["O", 0.5623, 0.3344, 0.6719], ["Zn", 0.1743, 0.3468, 0.1324], ["O", 0.7696, 0.6523, 0.3938], ["Zn", 0.9659, 0.0172, 0.6969], ["O", 0.0136, 0.4996, 0.3488], ["Zn", 0.6861, 0.124, 0.5686], ["O", 0.1954, 0.755, 0.6559], ["O", 0.9853, 0.6117, 0.7525], ["Zn", 0.0523, 0.5715, 0.1926], ["O", 0.2266, 0.2253, 0.9345], ["O", 0.6592, 0.0239, 0.9456], ["Zn", 0.4061, 0.8828, 0.9017], ["Zn", 0.2575, 0.7244, 0.3152], ["O", 0.9698, 0.2264, 0.3535], ["O", 0.3783, 0.3933, 0.5334], ["O", 0.2565, 0.8278, 0.9255], ["Zn", 0.2657, 0.9109, 0.0866], ["O", 0.5416, 0.0984, 0.637], ["Zn", 0.9386, 0.76, 0.7322], ["O", 0.1215, 0.4918, 0.5983], ["Zn", 0.7709, 0.8727, 0.6269], ["O", 0.8052, 0.8204, 0.7839], ["O", 0.8361, 0.5413, 0.9763], ["Zn", 0.0908, 0.0559, 0.1773], ["Zn", 0.9117, 0.2254, 0.1882], ["Zn", 0.2533, 0.3992, 0.639], ["O", 0.5554, 0.8266, 0.0972], ["O", 0.6077, 0.2738, 0.1503], ["Zn", 0.2843, 0.97, 0.4024], ["Zn", 0.2001, 0.8866, 0.7689], ["Zn", 0.5354, 0.7865, 0.4719], ["Zn", 0.0707, 0.3496, 0.3566], ["Zn", 0.5596, 0.9894, 0.0707], ["O", 0.29, 0.0209, 0.7247], ["O", 0.8011, 0.0975, 0.1618], ["Zn", 0.8858, 0.2096, 0.4964], ["Zn", 0.0474, 0.0585, 0.411], ["O", 0.0165, 0.132, 0.579], ["Zn", 0.7232, 0.8676, 0.9155], ["Zn", 0.8008, 0.1497, 0.7758], ["Zn", 0.8592, 0.3379, 0.9132], ["O", 0.1999, 0.2488, 0.6843], ["Zn", 0.3431, 0.5529, 0.1349], ["O", 0.4537, 0.4891, 0.2527], ["O", 0.5033, 0.9048, 0.7783], ["O", 0.7216, 0.2452, 0.8762], ["Sc", 0.887, 0.7747, 0.3738], ["O", 0.3074, 0.8712, 0.2567], ["O", 0.8545, 0.8514, 0.0293], ["O", 0.7672, 0.8738, 0.2933], ["O", 0.8328, 0.4798, 0.5488], ["Zn", 0.7084, 0.1818, 0.0412], ["O", 0.4355, 0.6533, 0.6961], ["Sc", 0.0134, 0.5334, 0.9223], ["Zn", 0.4607, 0.3506, 0.1489], ["Zn", 0.1484, 0.613, 0.7228], ["Zn", 0.2024, 0.1058, 0.5898], ["Zn", 0.5586, 0.0704, 0.8136], ["Sc", 0.4641, 0.2401, 0.547], ["Sc", 0.7152, 0.4452, 0.0976], ["O", 0.9418, 0.6972, 0.2151], ["O", 0.9761, 0.3831, 0.8079], ["Zn", 0.3639, 0.1617, 0.0238], ["Zn", 0.7016, 0.5682, 0.8702], ["O", 0.0631, 0.2056, 0.1152], ["Zn", 0.2827, 0.2095, 0.3326], ["O", 0.0376, 0.8977, 0.7859], ["O", 0.3192, 0.4021, 0.0674], ["Zn", 0.424, 0.9728, 0.6346], ["Zn", 0.0059, 0.8591, 0.9501], ["O", 0.5365, 0.2544, 0.398], ["O", 0.3733, 0.2056, 0.1874], ["O", 0.1555, 0.9649, 0.5107], ["Zn", 0.958, 0.479, 0.6546], ["Zn", 0.3335, 0.7194, 0.5743], ["Sc", 0.4971, 0.4928, 0.6396], ["Zn", 0.467, 0.8593, 0.2373], ["O", 0.8315, 0.3217, 0.0776], ["O", 0.6629, 0.6119, 0.147], ["O", 0.3976, 0.8653, 0.5066], ["Zn", 0.3505, 0.467, 0.3836], ["Zn", 0.205, 0.6837, 0.9947], ["O", 0.2094, 0.6442, 0.1704], ["O", 0.5665, 0.5445, 0.4897], ["Zn", 0.7156, 0.6155, 0.5591], ["O", 0.7435, 0.1505, 0.4114], ["Zn", 0.3719, 0.5893, 0.8415], ["O", 0.3365, 0.1334, 0.4841], ["O", 0.1845, 0.081, 0.3106], ["Zn", 0.5052, 0.1528, 0.2688], ["Zn", 0.853, 0.5075, 0.3801], ["O", 0.7986, 0.029, 0.6572], ["O", 0.6338, 0.7161, 0.8949], ["Zn", 0.548, 0.6715, 0.0294], ["O", 0.668, 0.5358, 0.7085], ["Zn", 0.5705, 0.7545, 0.7418], ["O", 0.3909, 0.6416, 0.9981], ["O", 0.1022, 0.9175, 0.0886], ["Zn", 0.7211, 0.3896, 0.6432], ["O", 0.0638, 0.4561, 0.0745], ["O", 0.5587, 0.0071, 0.2469], ["Zn", 0.6805, 0.2859, 0.3265], ["Zn", 0.0381, 0.2519, 0.7172], ["Zn", 0.7175, 0.0306, 0.3016], ["O", 0.9824, 0.9481, 0.2922], ["O", 0.7996, 0.2519, 0.6303], ["O", 0.3677, 0.436, 0.7735], ["O", 0.9665, 0.1411, 0.8295], ["O", 0.9185, 0.8114, 0.5504], ["O", 0.1928, 0.5488, 0.8761], ["O", 0.5388, 0.7308, 0.3192], ["Zn", 0.3076, 0.171, 0.7965], ["Zn", 0.2722, 0.3922, 0.9042], ["O", 0.2224, 0.362, 0.3108], ["Zn", 0.0639, 0.8161, 0.2229], ["Zn", 0.6734, 0.7675, 0.2109], ["O", 0.458, 0.1913, 0.876], ["Sc", 0.6024, 0.5655, 0.3222], ["O", 0.2903, 0.616, 0.4387], ["O", 0.0927, 0.7409, 0.388], ["O", 0.7265, 0.4365, 0.2887], ["Zn", 0.0697, 0.1825, 0.9505], ["Zn", 0.5641, 0.3238, 0.8497], ["O", 0.393, 0.9988, 0.0282], ["Zn", 0.8653, 0.9483, 0.1619], ["O", 0.6471, 0.7715, 0.5901], ["Zn", 0.8721, 0.6867, 0.0562], ["O", 0.6069, 0.4458, 0.9574]]}, "run_times": ["r²SCAN and HSE06 on the channel's crystal in our DFT code (8 atoms): 8 s on 16 vCPUs (Intel Xeon).", "melt, quench and vibrations of the glass with PET-MAD, 6 runs (131 atoms): 2,087 to 3,070 s each on 4 vCPUs (AMD EPYC).", "r²SCAN relaxation of the glass in our DFT code, 6 runs (131 atoms): 145 to 1,230 s each on 16 vCPUs (AMD EPYC, Intel Xeon).", "levels of the glass in our DFT code, once with HSE06 and twice with dielectric-dependent PBE0, 6 runs (131 atoms): 496 to 3,375 s each on 16 vCPUs (AMD EPYC, Intel Xeon).", "melt and quench of the insulator on the channel with PET-MAD, 10 runs (307 atoms): 758 to 4,069 s each on 16 vCPUs (AMD EPYC, Intel Xeon).", "r²SCAN relaxation of the stack in our DFT code, 10 runs (403 atoms): 287 to 671 s each on 16 vCPUs (AMD EPYC, Intel Xeon)."]}